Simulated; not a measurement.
{"formula": "Ta3Mn", "space_group": "Immm", "property": "plasma frequency and Fermi velocity", "method": {"name": "r²SCAN", "program": "The DFT code and BoltzTraP2 26.3.1", "known_error": "In our tests on 28 metals, its plasma frequencies missed the measured ones by 13% in the median and were mostly too high, most of all in the magnets Fe and FeSn, at 1.7 and 2.6 times the measured."}, "notes": ["BoltzTraP2 interpolated the bands from 520 irreducible k-points. The sums over the Fermi surface are at 300 K, without spin–orbit coupling. The plasma frequency is Drude's, unscreened. All electrons are taken to have one mean free path λ, which isn't calculated. Correlations that make electrons heavier are left out."], "caution": "The crystal's structure or ground state is in some doubt; see the notes after the results.", "values": {"plasma_frequency_eV": 5.51, "rms_fermi_velocity_1e5_m_per_s": 5.51, "resistivity_times_mean_free_path_1e-16_ohm_m2": 9.64, "lowest_plasma_frequency_eV": 4.27, "highest_plasma_frequency_eV": 6.23, "resistivity_times_mean_free_path_along_best_axis_1e-16_ohm_m2": 7.44, "resistivity_times_mean_free_path_along_worst_axis_1e-16_ohm_m2": 14.9}, "structure": {"cell": {"a": 3.162, "b": 4.482, "c": 9.108}, "sites": [["Ta", "2a", 0, 0, 0], ["Ta", "4j", 0.5, 0, 0.2647], ["Mn", "2c", 0.5, 0.5, 0]], "relaxed_in": "r²SCAN", "starting_structure": "a calculated one from the Alexandria database"}, "ground_state": {"method": "r²SCAN", "program": "dft", "energy_above_hull_meV_per_atom": 90, "magnetic_order": "none"}, "notes_on_the_results": {"notes": ["The plasma frequency is 6.23 eV along a, 5.84 along b and 4.27 along c, with a root mean square of 5.51. On their own k-mesh, these sums have 0.62 states per eV and atom at the Fermi level.", "The resistivity times λ is 7.44 × 10⁻¹⁶ Ω m² along a, 9.12 along b and 14.9 along c, with a harmonic mean of 9.64.", "The remaining notes are on the crystal's structure and ground state.", "Another structure of this formula, one from Alexandria in space group P4/mmm, lies 39 meV per atom below the crystal."]}, "run_times": {"this_property": ["r²SCAN single point with band energies, 3 runs (4 atoms, 648 k-points): from 14 s (bands at 192 k-points) to 23 s (bands at 320 k-points) on 4 vCPUs (Intel Xeon), summing to 56 s.", "BoltzTraP2, band interpolation and Boltzmann transport, 2 runs (4 atoms, 4 bands): 7 s (192 irreducible k-points) and 8 s (520 irreducible k-points) on 4 vCPUs (AMD EPYC).", "Together these used 4.7 vCPU-minutes."]}}